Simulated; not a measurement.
{"formula": "NbIrSn", "space_group": "F-43m", "property": "lattice thermal conductivity", "of": {"temperature_K": 600}, "method": {"name": "the phonons' Boltzmann equation with three-phonon, four-phonon and isotope scattering, and wave-like tunnelling between branches, on forces from r²SCAN", "program": "The DFT code, phono3py 4.13 and FourPhonon 1.3, with our own scripts for the force constants", "known_error": "In our test of r²SCAN near 300 K on 44 crystals that are bonded in three dimensions, it lay typically 13% above single crystals' measured values and 50% above polycrystals', and one in ten was off by a factor of 2."}, "notes": ["The crystal is taken as perfectly ordered, and any mixing of its elements on one kind of site, as in a solid solution, would usually lower the conductivity, and greatly if their masses differ widely.", "The conductivity is a mean over directions, for the perfect lattice as it is at 0 K, whether or not that survives to this temperature.", "The force constants were fitted to the forces in 78 randomly displaced supercells, with Born charges found by perturbation theory with r²SCAN.", "The strongest bonds set the cubic forces' share, which says little of a loosely held atom.", "The carriers' medians are weighted by the heat that each mode carries, and that of the free path needn't be the product of the other two. These medians follow whichever modes still carry the heat, so more scattering can raise them.", "Branches are counted from the lowest at each wavevector.", "The phonons' mesh has 4,913 wavevectors, and a listed mode's share of the heat is that of all its equivalent wavevectors together. The modes nearest Γ also stand for the longer waves that the mesh misses, so their shares, and those of the lowest frequencies, depend on the mesh.", "Tunnelling between branches is in the conductivity, and is left out of the shares of the heat and of the medians.", "The grains' walls are taken to scatter every phonon.", "Wavevectors q are in the reciprocal axes of the conventional cell.", "The values leave out spin–orbit coupling.", "The remaining notes are on the crystal's structure and ground state.", "In an intermetallic compound, boride, carbide or silicide of a transition metal, the gap in r²SCAN can be too wide as well as too narrow."], "values": {"conductivity_W_per_m_K": 9.6, "isotopically_pure_conductivity_W_per_m_K": 9.7, "conductivity_in_100_nm_grains_W_per_m_K": 6.2, "frequency_below_which_heat_is_carried_in_100_nm_grains_cm-1": {"50%": 88, "90%": 182}, "percent_of_heat_by_the_lowest_three_branches_in_100_nm_grains": 78, "lattice_thermal_diffusivity_mm2_per_s": 4.7, "isochoric_heat_capacity_MJ_per_m3_K": 2.05, "heat_carriers": {"median_free_path_nm": 37, "median_speed_km_per_s": 2.5, "median_lifetime_ps": 12, "percent_of_heat_capacity_that_carries_half_the_heat": 2.3}, "frequency_below_which_heat_is_carried_cm-1": {"50%": 69, "90%": 167}, "percent_of_heat_by_frequency_cm-1": {"0 to 20": 6, "20 to 40": 20, "40 to 60": 16, "60 to 80": 16, "80 to 100": 14, "100 to 120": 7, "120 to 140": 5, "140 to 160": 3, "160 to 180": 5, "180 to 200": 3, "over 200": 4}, "percent_of_heat_by_branch": {"1": 26, "2": 25, "3": 34, "4": 6, "5": 2, "6": 3, "7 to 9": 4}, "modes_that_carry_the_most_heat": [{"branch": 3, "at": "q = (1/17, 1/17, 1/17)", "equivalent_wavevectors": 8, "frequency_cm-1": 28, "speed_km_per_s": 5.1, "lifetime_ps": 110, "percent_of_heat": 6.0}, {"branch": 3, "at": "q = (2/17, 0, 0)", "equivalent_wavevectors": 6, "frequency_cm-1": 32, "speed_km_per_s": 4.9, "lifetime_ps": 87, "percent_of_heat": 3.2}, {"branch": 3, "at": "q = (3/17, 1/17, 1/17)", "equivalent_wavevectors": 24, "frequency_cm-1": 52, "speed_km_per_s": 4.8, "lifetime_ps": 26, "percent_of_heat": 2.8}, {"branch": 1, "at": "q = (1/17, 1/17, 1/17)", "equivalent_wavevectors": 8, "frequency_cm-1": 14, "speed_km_per_s": 2.6, "lifetime_ps": 140, "percent_of_heat": 2.0}, {"branch": 2, "at": "q = (1/17, 1/17, 1/17)", "equivalent_wavevectors": 8, "frequency_cm-1": 14, "speed_km_per_s": 2.6, "lifetime_ps": 140, "percent_of_heat": 2.0}, {"branch": 3, "at": "q = (2/17, 2/17, 0)", "equivalent_wavevectors": 12, "frequency_cm-1": 45, "speed_km_per_s": 4.9, "lifetime_ps": 33, "percent_of_heat": 2.0}, {"branch": 1, "at": "q = (3/17, 1/17, 1/17)", "equivalent_wavevectors": 24, "frequency_cm-1": 27, "speed_km_per_s": 2.6, "lifetime_ps": 60, "percent_of_heat": 1.8}, {"branch": 2, "at": "q = (3/17, 1/17, 1/17)", "equivalent_wavevectors": 24, "frequency_cm-1": 28, "speed_km_per_s": 2.6, "lifetime_ps": 50, "percent_of_heat": 1.6}], "heat_capacity_weighted_anharmonic_linewidth_percent_of_frequency": 0.81, "cubic_forces_at_classical_thermal_displacements_percent_of_harmonic": 17, "four_phonon_percent_of_heat_carrying_phonons_scattering": 8, "tunnelling_percent_of_conductivity": 1}, "structure": {"cell": {"a": 6.202}, "sites": [["Nb", "4a", 0, 0, 0], ["Ir", "4c", 0.25, 0.25, 0.25], ["Sn", "4b", 0.5, 0.5, 0.5]], "relaxed_in": "r²SCAN", "starting_structure": "a calculated one from the Alexandria database"}, "ground_state": {"method": "r²SCAN", "program": "dft", "energy_above_hull_meV_per_atom": 0, "magnetic_order": "none"}, "notes_on_the_results": {"notes": ["The conductivity would be 10% higher without four-phonon scattering, and 2% lower in the relaxation-time approximation.", "Our own correction for the longest sound waves, which phono3py's mesh samples poorly, gives 8% of the conductivity.", "By the fitted force constants, the lowest optical mode at Γ is 189 cm⁻¹, with 62% of its kinetic energy on Sn and 34% on Nb; and the lowest mode of the waves that double the cell, at L, is 93 cm⁻¹, moving the atoms mostly across the wavevector, with 65% of its kinetic energy on Ir and 28% on Sn. A mode can be low because its atoms are heavy, so these shares needn't show which atom is held most loosely.", "A separate calculation of its harmonic spectrum, by frozen waves, found no imaginary mode at its own wavevectors."]}, "run_times": {"this_property": ["Drawing of randomly displaced supercells: 1 s on 4 vCPUs (AMD EPYC).", "r²SCAN single point, 74 runs: from 15 s (18 atoms, 18 k-points) to 38 s (27 atoms, 16 k-points) on 4 vCPUs (AMD EPYC), summing to 34 min.", "r²SCAN single point, 8 runs (30 atoms): from 12 s (18 k-points) to 23 s (36 k-points) on 16 vCPUs (AMD EPYC), summing to 2.1 min.", "r²SCAN DFPT permittivity and Born charges with their ground state (3 atoms, 7×7×7 k-mesh, 9×9×9 k-mesh for the density and further k-points of its own for the field's response): 23 s on 4 vCPUs (AMD EPYC).", "phono3py and FourPhonon, phonon Boltzmann transport with three-phonon scattering and randomly sampled four-phonon processes, after a fit of force constants to given forces (3 atoms, 4,913 three-phonon q-points): 77 s on 16 vCPUs (AMD EPYC).", "Together these used 3.2 vCPU-hours."]}}